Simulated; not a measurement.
{"formula": "Mg30CoMnO32", "space_group": "P4/mmm", "property": "Bader charges", "method": {"name": "r²SCAN+U (U = 2.3 eV on Co and 1.7 eV on Mn), with Bader's analysis of the density", "program": "our DFT code", "known_error": "In our tests on over 100 crystals, our DFT code's and VASP's mean charges of an element differed by 0.01 e in the median, and by about 0.3 e at most, in perchlorates, where our DFT code's match a calculation with all the electrons."}, "notes": ["Sites are numbered by element in the order of the structure's list, and are given only where an element's atoms differ by 0.05 e or more.", "A Bader charge is not an oxidation state: in a salt it's usually smaller, and in an alloy it also counts how the atoms share the space.", "Our own script averages the atoms' charges, and gives any maximum of the density on a bond between two like atoms of a non-metal or metalloid to those atoms.", "The remaining notes are on the crystal's structure and ground state.", "In our tests on oxides, the gap in r²SCAN with a U missed measured ones by 0.5 eV on average, and was about as often too wide as too narrow.", "r²SCAN+U can choose the wrong magnetic order, or give one to a crystal that really has none."], "caution": "The crystal's structure or ground state is in some doubt; see the notes after the results.", "values": {"mean_charges_e": {"Mg": 1.74, "Co": 1.31, "Mn": 1.47, "O": -1.72}, "charges_of_unlike_sites_e": {"O1": -1.74, "O2": -1.62, "O3": -1.74, "O4": -1.74, "O5": -1.74, "O6": -1.68, "O7": -1.7, "O8": -1.74}, "mean_basin_volumes_Å3": {"Mg": 4.5, "Co": 8.8, "Mn": 8.9, "O": 14.0}}, "structure": {"cell": {"a": 8.432, "c": 8.429}, "sites": [["Mg", "1a", 0, 0, 0], ["Mg", "1b", 0, 0, 0.5], ["Mg", "2e", 0, 0.5, 0.5], ["Mg", "2f", 0, 0.5, 0], ["Mg", "4j", 0.2502, 0.2502, 0], ["Mg", "4k", 0.2491, 0.2491, 0.5], ["Mg", "8s", 0.25, 0, 0.2498], ["Mg", "8t", 0.2489, 0.5, 0.2489], ["Co", "1c", 0.5, 0.5, 0], ["Mn", "1d", 0.5, 0.5, 0.5], ["O", "2g", 0, 0, 0.2499], ["O", "2h", 0.5, 0.5, 0.2461], ["O", "4i", 0, 0.5, 0.2494], ["O", "4l", 0.2495, 0, 0], ["O", "4m", 0.2491, 0, 0.5], ["O", "4n", 0.2459, 0.5, 0], ["O", "4o", 0.2436, 0.5, 0.5], ["O", "8r", 0.2504, 0.2504, 0.25]], "relaxed_in": "r²SCAN+U (U = 2.3 eV on Co and 1.7 eV on Mn)", "starting_structure": "a calculated one from the Materials Project"}, "ground_state": {"method": "r²SCAN+U", "program": "our DFT code", "energy_above_hull_meV_per_atom": 4, "magnetic_order": "ferrimagnetic", "kind_of_order_is_decided_in_this_method": false}, "notes_on_the_results": {"notes": ["The remaining notes are on the crystal's structure and ground state.", "The lowest calculated mixture of competing phases rests on the fitted energy of Co, with which that metal's compounds are usually off by 0.1 eV for each of its atoms, and seldom by over 0.3. Alloys and other metal-rich compounds of Co are left out in r²SCAN+U, and one of them might lower the mixture.", "The magnetic order is undecided, since the lowest states are too close to rank with confidence."]}, "run_times": {"this_property": ["Our DFT code, r²SCAN+U single point with Bader charges (64 atoms, 80 k-points, spin-polarised): 3.2 min on 16 vCPUs (Intel Xeon)."]}}